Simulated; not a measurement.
{"formula": "GdNiIn", "space_group": "P-62m", "property": "orbital make-up of the electronic states", "method": {"name": "r²SCAN, with Löwdin's projections of the states", "program": "our DFT code", "known_error": "In our tests on 61 crystals, our DFT code and VASP agreed within 0.05 eV on a centre and 1 point on a share nine times in ten, but another choice of orbitals often changes a share by 10 to 60% of itself, and typically moves a centre by 0.1 eV, or by 0.3 for an early metal's d and 0.7 for a metal's p."}, "notes": ["Our DFT code projects the states on free atoms' orbitals, made orthogonal by Löwdin's method, and our own script averages over energy, so counts and shares are approximate.", "A shell's centre is the mean energy of the middle 80% of its filled states, over all its element's atoms, and its marks are the means around their 10% and 90% points. Its count includes its share of the bonds, so a formally empty shell has one too.", "r²SCAN puts Gd's filled 4f states about 3 eV too high, and its empty ones too low.", "Energies are from the Fermi level, and states are counted down to −12 eV, or −17 for Gd 5d, In 5s and In 5p. A shell may have gaps between its marks, so its centre is a mean and needn't be a level. Weight in a distant band can pull a mark far out, and the centre too.", "Densities of states are of both spins, and are converged to about 5%, except beside narrow peaks and in dips. Those at the Fermi level are averaged over about 0.1 eV, so beside a steep edge they take in its tail.", "The rest of the states lies in shells that aren't named, such as most elements' outer s, or in no orbital, as between the atoms. Most metals' empty p shells aren't projected on, so their neighbours' counts and shares take in part of that weight.", "The d shell of Gd is wide enough to take in part of the neighbours' states, so its weight in the filled states and at the Fermi level can be too high.", "These states are calculated without spin–orbit coupling, which would split Gd 4f and In 5p.", "The remaining notes are on the crystal's structure and ground state.", "r²SCAN can choose the wrong magnetic order in a metal."], "values": {"filled_shells": {"Gd 5d": {"electrons_per_atom": 2.2, "centre_eV": -2.16, "lower_mark_eV": -5.3, "upper_mark_eV": -0.3}, "Gd 4f": {"electrons_per_atom": 7.0, "centre_eV": -5.16, "lower_mark_eV": -5.2, "upper_mark_eV": -5.1}, "Ni 3d": {"electrons_per_atom": 8.9, "centre_eV": -1.66, "lower_mark_eV": -2.4, "upper_mark_eV": -1.0}, "In 5s": {"electrons_per_atom": 1.1, "centre_eV": -5.86, "lower_mark_eV": -7.9, "upper_mark_eV": -2.4}, "In 5p": {"electrons_per_atom": 2.3, "centre_eV": -2.44, "lower_mark_eV": -5.6, "upper_mark_eV": -0.4}}, "states_at_the_fermi_level_per_eV_per_atom": 0.61, "mean_states_per_eV_per_atom_in_ranges_from_the_fermi_level": {"−1.5 to 0 eV": 1.04, "−0.3 to 0 eV": 0.69, "0 to 0.3 eV": 0.66, "0 to 1.5 eV": 0.52}, "shares_at_the_fermi_level_percent": {"Gd 5d": 35, "In 5p": 29, "Ni 3d": 24, "Gd 4f": 2, "In 5s": 1, "the rest": 9}, "states_at_the_fermi_level_per_eV_per_atom_of_its_element": {"Gd 5d": 0.63, "Gd 4f": 0.042, "Ni 3d": 0.43, "In 5s": 0.024, "In 5p": 0.52}}, "structure": {"cell": {"a": 7.419, "c": 3.851}, "sites": [["Gd", "3f", 0.412, 0, 0], ["Ni", "1a", 0, 0, 0], ["Ni", "2d", "1/3", "2/3", 0.5], ["In", "3g", 0.7498, 0, 0.5]], "relaxed_in": "r²SCAN", "starting_structure": "a calculated one from the Open Quantum Materials Database"}, "ground_state": {"method": "r²SCAN", "program": "our DFT code", "energy_above_hull_meV_per_atom": 0, "magnetic_order": "ferromagnetic"}, "notes_on_the_results": {"notes": ["Within 1.5 eV of the Fermi level the density of states, per eV and atom and averaged over about 0.1 eV, is highest (3.21) at the lower end of that range. Within 1.5 eV of the Fermi level it is lowest (0.37) at +0.65 eV."]}, "run_times": {"this_property": ["Our DFT code, r²SCAN single point with density of states (9 atoms, 324 k-points, 1,700-point k-mesh for the density of states, spin-polarised): 68 s on 16 vCPUs (AMD EPYC)."]}}